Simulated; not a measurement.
{"formula": "Y3Pd4Ge4", "space_group": "Immm", "property": "plasma frequency and Fermi velocity", "method": {"name": "r²SCAN", "program": "The DFT code and BoltzTraP2 26.3.1", "known_error": "In our tests on 28 metals, its plasma frequencies missed the measured ones by 13% in the median and were mostly too high, most of all in the magnets Fe and FeSn, at 1.7 and 2.6 times the measured."}, "notes": ["BoltzTraP2 interpolated the bands from 1178 irreducible k-points. The sums over the Fermi surface are at 300 K, without spin–orbit coupling. The plasma frequency is Drude's, unscreened. All electrons are taken to have one mean free path λ, which isn't calculated. Correlations that make electrons heavier are left out."], "structure": {"cell": {"a": 4.169, "b": 7.064, "c": 13.935}, "sites": [["Y", "2a", 0, 0, 0], ["Y", "4j", 0.5, 0, 0.3738], ["Pd", "8l", 0, 0.2992, 0.3238], ["Ge", "4h", 0, 0.1878, 0.5], ["Ge", "4i", 0, 0, 0.218]], "relaxed_in": "r²SCAN", "starting_structure": "a calculated one from the Alexandria database"}, "values": {"plasma_frequency_eV": 2.98, "rms_fermi_velocity_1e5_m_per_s": 3.36, "resistivity_times_mean_free_path_1e-16_ohm_m2": 21.5, "lowest_plasma_frequency_eV": 2.65, "highest_plasma_frequency_eV": 3.44, "resistivity_times_mean_free_path_along_best_axis_1e-16_ohm_m2": 17.9, "resistivity_times_mean_free_path_along_worst_axis_1e-16_ohm_m2": 25.1}, "ground_state": {"method": "r²SCAN", "program": "dft", "energy_above_hull_meV_per_atom": 0, "magnetic_order": "none"}, "notes_on_the_results": {"notes": ["The plasma frequency is 3.44 eV along a, 2.81 along c and 2.65 along b, with a root mean square of 2.98. On their own k-mesh, these sums have 0.56 states per eV and atom at the Fermi level.", "The resistivity times λ is 17.9 × 10⁻¹⁶ Ω m² along a, 22.8 along c and 25.1 along b, with a harmonic mean of 21.5."]}, "run_times": {"this_property": ["r²SCAN single point with band energies, 7 runs (11 atoms, 240 k-points): from 8 s (bands at 77 k-points) to 36 s (bands at 1,178 k-points) on 16 vCPUs (AMD EPYC), summing to 2.4 min.", "BoltzTraP2, band interpolation and Boltzmann transport, 4 runs (11 atoms, 6 bands): from 4 s (77 irreducible k-points) to 15 s (1,178 irreducible k-points) on 4 vCPUs (Intel Xeon), summing to 27 s.", "Together these used 39 vCPU-minutes."]}}